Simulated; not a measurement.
{"formula": "Ir3Sn7", "space_group": "Im-3m", "property": "lattice thermal conductivity", "of": {"temperature_K": 300}, "method": {"name": "the phonons' Boltzmann equation with three-phonon, four-phonon and isotope scattering but none by electrons, and wave-like tunnelling between branches, on forces from r²SCAN", "program": "The DFT code, phono3py 4.13 and FourPhonon 1.3, with our own scripts for the force constants", "known_error": "In our test of r²SCAN near 300 K on 44 crystals that are bonded in three dimensions, it lay typically 13% above single crystals' measured values and 50% above polycrystals', and one in ten was off by a factor of 2. None of those was a metal or a magnet, or held hydrogen."}, "notes": ["The conductivity is a mean over directions, for the perfect lattice as it is at 0 K, whether or not that survives to this temperature.", "The force constants were fitted to the forces in 34 randomly displaced supercells, without the long-range forces of Born charges, which need a gap.", "In r²SCAN the crystal has no gap, or one of under 0.1 eV. Heat that electrons carry, which is most of a good metal's, is left out, and so is their scattering of phonons. In our test, InAs, InSb and black phosphorus, whose calculated gaps are under 0.1 eV, came within 13% of their measured conductivities. Cu, TiC and θ-TaN came within 15% of the lattice's part in published calculations that have that scattering, but W was 4 times as high. Al was about 2 to 3.5 times as high as published even without it. TiN, HfN, TaC and NbC, which were checked for their high values, were 4 to 9 times as high as published lattice parts.", "The strongest bonds set the cubic forces' share, which says little of a loosely held atom.", "The carriers' medians are weighted by the heat that each mode carries, and that of the free path needn't be the product of the other two. These medians follow whichever modes still carry the heat, so more scattering can raise them.", "Branches are counted from the lowest at each wavevector.", "The phonons' mesh has 343 wavevectors, and a listed mode's share of the heat is that of all its equivalent wavevectors together. The modes nearest Γ also stand for the longer waves that the mesh misses, so their shares, and those of the lowest frequencies, depend on the mesh.", "Tunnelling between branches is in the conductivity, and is left out of the shares of the heat and of the medians. Tunnelling isn't calculated again for any figure in grains, with one isotope or without four-phonon scattering.", "The grains' walls are taken to scatter every phonon.", "The heat capacity and the diffusivity too are the vibrations' alone.", "The supercells' electrons are smeared by 0.2 eV, which weakens any anomaly that comes from the Fermi surface.", "Wavevectors q are in the reciprocal axes of the conventional cell.", "The values leave out spin–orbit coupling.", "The remaining notes are on the crystal's structure and ground state.", "r²SCAN puts grey tin, the reference for Sn, about 0.1 eV per atom too far below white tin, the metal (against the real difference in Mehl et al., arXiv:2010.07168). So a metal's formation energy can be about 0.1 eV too high for each Sn atom, as our fit to measured intermetallics also finds, with a wide scatter. That changes its energy above the hull only where elemental Sn is a competing phase."], "structure": {"cell": {"a": 9.428}, "sites": [["Ir", "12e", 0.342, 0, 0], ["Sn", "12d", 0.25, 0, 0.5], ["Sn", "16f", 0.1648, 0.1648, 0.1648]], "relaxed_in": "r²SCAN", "starting_structure": "a measured one from the Crystallography Open Database"}, "values": {"conductivity_W_per_m_K": 4.0, "isotopically_pure_conductivity_W_per_m_K": 4.1, "conductivity_in_100_nm_grains_W_per_m_K": 2.7, "lattice_thermal_diffusivity_mm2_per_s": 2.1, "isochoric_heat_capacity_MJ_per_m3_K": 1.91, "heat_carriers": {"median_free_path_nm": 47, "median_speed_km_per_s": 2.3, "median_lifetime_ps": 13, "percent_of_heat_capacity_that_carries_half_the_heat": 0.78}, "frequency_below_which_heat_is_carried_cm-1": {"50%": 46, "90%": 110}, "percent_of_heat_by_frequency_cm-1": {"0 to 20": 16, "20 to 40": 26, "40 to 60": 20, "60 to 80": 17, "80 to 100": 8, "100 to 120": 5, "120 to 140": 3, "over 140": 4}, "percent_of_heat_by_branch": {"1": 19, "2": 24, "3": 22, "4": 6, "5": 1, "6": 1, "7 to 60": 29}, "modes_that_carry_the_most_heat": [{"branch": 3, "at": "q = (1/7, 1/7, 0)", "equivalent_wavevectors": 12, "frequency_cm-1": 31, "speed_km_per_s": 4.3, "lifetime_ps": 38, "percent_of_heat": 11.5}, {"branch": 2, "at": "q = (1/7, 1/7, 0)", "equivalent_wavevectors": 12, "frequency_cm-1": 18, "speed_km_per_s": 2.5, "lifetime_ps": 92, "percent_of_heat": 9.3}, {"branch": 1, "at": "q = (1/7, 1/7, 0)", "equivalent_wavevectors": 12, "frequency_cm-1": 18, "speed_km_per_s": 2.4, "lifetime_ps": 72, "percent_of_heat": 7.1}, {"branch": 3, "at": "q = (2/7, 1/7, 1/7)", "equivalent_wavevectors": 24, "frequency_cm-1": 53, "speed_km_per_s": 4.0, "lifetime_ps": 13, "percent_of_heat": 5.2}, {"branch": 8, "at": "q = (3/7, 2/7, 1/7)", "equivalent_wavevectors": 48, "frequency_cm-1": 77, "speed_km_per_s": 3.3, "lifetime_ps": 9.5, "percent_of_heat": 4.5}, {"branch": 4, "at": "q = (3/7, 1/7, 0)", "equivalent_wavevectors": 24, "frequency_cm-1": 67, "speed_km_per_s": 3.7, "lifetime_ps": 13, "percent_of_heat": 3.9}, {"branch": 2, "at": "q = (2/7, 1/7, 1/7)", "equivalent_wavevectors": 24, "frequency_cm-1": 30, "speed_km_per_s": 2.3, "lifetime_ps": 25, "percent_of_heat": 3.5}, {"branch": 1, "at": "q = (2/7, 1/7, 1/7)", "equivalent_wavevectors": 24, "frequency_cm-1": 30, "speed_km_per_s": 2.3, "lifetime_ps": 24, "percent_of_heat": 3.1}], "heat_capacity_weighted_anharmonic_linewidth_percent_of_frequency": 1.2, "cubic_forces_at_classical_thermal_displacements_percent_of_harmonic": 17, "four_phonon_percent_of_heat_carrying_phonons_scattering": 4, "tunnelling_percent_of_conductivity": 8}, "ground_state": {"method": "r²SCAN", "program": "dft", "energy_above_hull_meV_per_atom": 23, "magnetic_order": "none"}, "notes_on_the_results": {"notes": ["The conductivity would be 4% higher without four-phonon scattering, and unchanged in the relaxation-time approximation.", "Our own correction for the longest sound waves, which phono3py's mesh samples poorly, gives 14% of the conductivity.", "A separate calculation of its harmonic spectrum, by frozen waves, found no imaginary mode at its own wavevectors.", "The remaining notes are on the crystal's structure and ground state.", "Spin–orbit coupling takes the ground state's density of states at the Fermi level from 0.09 to 0.18 per eV per atom."]}, "run_times": {"this_property": ["Drawing of randomly displaced supercells: 1 s on 4 vCPUs (AMD EPYC).", "r²SCAN single point, 38 runs: from 33 s (60 atoms, 18 k-points) to 2.9 min (100 atoms, 36 k-points) on 16 vCPUs, summing to 46 min.", "phono3py and FourPhonon, phonon Boltzmann transport with three-phonon scattering and randomly sampled four-phonon processes, after a fit of force constants to given forces (20 atoms, 343 three-phonon q-points): 85 s on 16 vCPUs (AMD EPYC).", "Together these used 13 vCPU-hours."]}}